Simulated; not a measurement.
{"formula": "SrIrAl4", "space_group": "Cmcm", "property": "plasma frequency and Fermi velocity", "method": {"name": "r²SCAN", "program": "The DFT code and BoltzTraP2 26.3.1", "known_error": "In our tests on 28 metals, its plasma frequencies missed the measured ones by 13% in the median and were mostly too high, most of all in the magnets Fe and FeSn, at 1.7 and 2.6 times the measured."}, "notes": ["BoltzTraP2 interpolated the bands from 436 irreducible k-points. The sums over the Fermi surface are at 300 K, without spin–orbit coupling. The plasma frequency is Drude's, unscreened. All electrons are taken to have one mean free path λ, which isn't calculated. Correlations that make electrons heavier are left out."], "values": {"plasma_frequency_eV": 4.42, "rms_fermi_velocity_1e5_m_per_s": 6.16, "resistivity_times_mean_free_path_1e-16_ohm_m2": 16.5, "lowest_plasma_frequency_eV": 3.35, "highest_plasma_frequency_eV": 5.64, "resistivity_times_mean_free_path_along_best_axis_1e-16_ohm_m2": 10.0, "resistivity_times_mean_free_path_along_worst_axis_1e-16_ohm_m2": 27.9}, "structure": {"cell": {"a": 4.217, "b": 16.454, "c": 6.857}, "sites": [["Sr", "4c", 0, 0.3814, 0.25], ["Ir", "4c", 0, 0.7233, 0.25], ["Al", "4a", 0, 0, 0], ["Al", "4c", 0, 0.576, 0.25], ["Al", "8f", 0, 0.1927, 0.0552]], "relaxed_in": "r²SCAN", "starting_structure": "a calculated one from the Alexandria database"}, "ground_state": {"method": "r²SCAN", "program": "dft", "energy_above_hull_meV_per_atom": 106, "magnetic_order": "none"}, "notes_on_the_results": {"notes": ["The plasma frequency is 5.64 eV along a, 3.96 along c and 3.35 along b, with a root mean square of 4.42. On their own k-mesh, these sums have 0.39 states per eV and atom at the Fermi level.", "The resistivity times λ is 10.0 × 10⁻¹⁶ Ω m² along a, 21.6 along c and 27.9 along b, with a harmonic mean of 16.5.", "The remaining notes are on the crystal's structure and ground state.", "Another structure of this formula, one built by analogy with a form of SrIrIn₄, in space group Pmma, lies 92 meV per atom below the crystal."]}, "run_times": {"this_property": ["r²SCAN single point with band energies, 5 runs (12 atoms, 200 k-points): from 11 s (bands at 80 k-points) to 25 s (bands at 320 k-points) on 16 vCPUs (Intel Xeon), summing to 83 s.", "BoltzTraP2, band interpolation and Boltzmann transport, 3 runs (12 atoms, 8 bands): from 7 s (186 irreducible k-points) to 9 s (436 irreducible k-points) on 4 vCPUs (AMD EPYC), summing to 24 s.", "Together these used 24 vCPU-minutes."]}}